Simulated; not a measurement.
{"formula": "FeIn2Cl8", "space_group": "C2/m", "property": "relaxed structure and formation energy", "method": {"name": "r²SCAN+U+rVV10 (U = 2.5 eV on Fe)", "program": "dft", "known_error": "On oxides and halides with a U in our tests, it missed measured formation enthalpies by 0.03 eV per atom and volumes by 2% on average. Its competing phases and elements may have used any of our builds. Put on one zero, their energies agreed within 0.13 meV per atom in nine of ten, but about one magnetic run in fifty ended in another state."}, "notes": ["The hull is built from a list of measured and predicted phases of these elements, in the same method. Most of those were relaxed by a learned potential and then loosely by DFT, which in a few left the potential's cell as it was.", "The energies of the metals with a U, and of O₂, F₂ and Cl₂, each have a shift that is fitted to measured formation enthalpies.", "A label such as Cl1 counts that element's sites, in the structure's order.", "The formation energy is relative to Fe's fitted energy, fcc In and Cl₂'s fitted energy.", "Our list of phases has no other structure of this formula, so none was compared.", "Its gap is called direct or indirect in the zone of the magnetic cell, which is twice as large as the crystal's primitive cell and folds its bands.", "In our tests on five chlorides and bromides, the gap in r²SCAN with a U was up to 1.5 eV too narrow.", "r²SCAN+U+rVV10 can choose the wrong magnetic order, or give one to a crystal that really has none."], "caution": "Some of these results are doubtful; see the notes after them.", "values": {"formation_energy_eV_per_atom": -1.224, "energy_above_hull_meV_per_atom": 109, "band_gap_eV": 2.95, "gap_is_direct": false, "least_direct_gap_eV": 2.96, "density_g_per_cm3": 2.96, "volume_Å3_per_atom": 29.06, "magnetic_order": "antiferromagnetic", "kind_of_order_is_decided_in_this_method": false, "net_moment_μB_per_formula_unit": 0.0, "dimensions_of_bonding": 1, "is_polar": false, "nearest_neighbours_Å": {"In–Cl": 2.33, "Fe–Cl": 2.48}, "neighbours": {"Fe": "6 Cl (4 at 2.48 and 2 at 2.51 Å) [FeCl₆ octahedron, angles 87 to 93°]", "In": "4 Cl (1 at 2.33, 1 at 2.39 and 2 at 2.42 Å) [InCl₄ tetrahedron, angles 89 to 117°]", "Cl1": "1 In at 2.39 Å and 1 Fe at 2.51 Å (In–Cl–Fe 119°)", "Cl2": "1 In at 2.33 Å", "Cl3": "1 In at 2.42 Å and 1 Fe at 2.48 Å (In–Cl–Fe 90°)"}, "shortest_distances_of_other_pairs_Å": {"Fe–In": 3.47}, "lowest_mixture_of_other_formulas": [{"formula": "InCl3", "space_group": "C2/m", "share_of_atoms": 0.727, "formation_energy_eV_per_atom": -1.377, "structure_is_by_analogy": true}, {"formula": "FeCl2", "space_group": "C2/m", "share_of_atoms": 0.273, "formation_energy_eV_per_atom": -1.217, "structure_is_from": "the Materials Project"}], "energy_above_that_mixture_meV_per_atom": 109}, "structure": {"cell": {"a": 15.079, "b": 6.834, "c": 6.212, "beta": 87.28}, "sites": [["Fe", "2a", 0, 0, 0], ["In", "4i", 0.1491, 0, 0.5566], ["Cl", "4i", 0.1472, 0, 0.1716], ["Cl", "4i", 0.298, 0, 0.6441], ["Cl", "8j", 0.0608, 0.2486, 0.7434]], "relaxed_in": "r²SCAN+U+rVV10 (U = 2.5 eV on Fe)", "before_relaxation": {"source": "a guess, made by putting other elements into a known structure and scaling its cell", "space_group": "C2/m", "cell": {"a": 12.062, "b": 9.98, "c": 6.099, "beta": 94.14}, "sites": [["Fe", "2a", 0, 0, 0], ["In", "4i", 0.1899, 0, 0.6421], ["Cl", "4i", 0.18, 0, 0.2682], ["Cl", "4i", 0.3663, 0, 0.7538], ["Cl", "8j", 0.0926, 0.1742, 0.7735]]}}, "notes_on_the_results": {"notes": ["DFT reaches this structure both by itself and after a learned potential has taken the relaxation's first steps. No distortion of lower symmetry was looked for, except any that an order of spins or orbitals brings, so the crystal may be unstable against one.", "The lowest orders that were compared lie within 1 meV per magnetic atom of each other, so in this method the crystal would order only below about 10 K, if at all, unless other pairs of spins couple more strongly.", "The crystal's relaxation moved far from the starting structure.", "Through its 6 Cl, Fe shares edges with 2 In, and corners with 2 In. Through its 4 Cl, In shares an edge with 1 Fe, and a corner with 1 Fe.", "The strongest bonds, judged by their lengths, form chains, and the shortest contact between those is Cl–Cl at 3.44 Å.", "The magnetic order is undecided, since the lowest states are too close to rank with confidence.", "The gap depends on the order: in r²SCAN+U+rVV10 and on the same k-points, another state, with a net moment of 4.0 μB per formula unit, has a gap that is 0.13 eV narrower.", "Occupations of the d shells' natural orbitals, out of 1 for each spin, with U = 2.5 eV on Fe: Fe, majority 1.00 × 4, 0.99 and minority 0.98, 0.12, 0.11, 0.03 × 2.", "The electrons with a U may settle in several states, and this is the lowest that a search found in this cell."]}, "run_times": {"relaxation_and_ground_state": ["The learned potential PET-OMat, first guess at the structure, which DFT may not use (11 atoms): 10 s on 4 vCPUs (AMD EPYC).", "r²SCAN+U+rVV10 single point, 10 runs (11 atoms): from 9 s (24 k-points, light settings) to 36 s (36 k-points, spin-polarised) on 4 vCPUs (Intel Xeon), summing to 3.7 min.", "r²SCAN+U+rVV10 single point, 12 runs (spin-polarised, light settings): from 10 s to 23 s (both of those: 22 atoms, 12 k-points) on 16 vCPUs (Intel Xeon), summing to 3.2 min.", "r²SCAN+U+rVV10 search for the lowest filling of the orbitals, 3 runs (spin-polarised, light settings): from 60 s (11 atoms, 9 k-points) to 1.8 min (11 atoms, 8 k-points) on 4 vCPUs (Intel Xeon), summing to 4.0 min.", "r²SCAN+U+rVV10 relaxation, 9 runs (spin-polarised): from 8 s (11 atoms, 36 k-points, 2 steps) to 78 s (22 atoms, 16 k-points, 16 steps) on 16 vCPUs (Intel Xeon), summing to 5.3 min.", "r²SCAN+U+rVV10 single point with band energies, 2 runs (22 atoms, 64 k-points, spin-polarised): 49 s (bands at 30 k-points) and 62 s (bands at 69 k-points) on 16 vCPUs (Intel Xeon).", "Together these used 3.3 vCPU-hours."]}}